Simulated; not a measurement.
{"formula": "Ca2MgAl2Si3O12", "space_group": "P1", "property": "elastic stiffness", "method": {"name": "r²SCAN, from the stresses under strains of about 1% with the atoms relaxed, at 0 K", "program": "dft", "known_error": "In our tests of r²SCAN on semiconductors and insulators without moments, the bulk modulus was typically 6% from the measured one (167 crystals), and the shear modulus 4%, mostly too high (57)."}, "notes": ["The constants are the independent ones, in Voigt's notation, with x along a and y in the plane of a and b.", "The first three moduli are a polycrystal's, as Hill's means of Reuss's and Voigt's bounds, and they give the sound speeds and the Debye temperature. The hydrostatic bulk modulus is a single crystal's, in the limit of zero pressure. The minimum conductivity is Cahill's estimate of what vibrations alone would carry in the same solid fully disordered, at high temperature, and isn't the crystal's.", "An elastically stable crystal can still have unstable vibrations.", "The remaining notes are on the crystal's structure and ground state.", "The gap in r²SCAN is typically 20 to 30% too narrow, by our tests."], "structure": {"cell": {"a": 5.287, "b": 6.507, "c": 6.523, "alpha": 84.25, "beta": 78.28, "gamma": 77.63}, "sites": [["Ca", "1a", 0, 0, 0], ["Ca", "1a", 0.4962, 0.3882, 0.6091], ["Mg", "1a", 0.9878, 0.6062, 0.4006], ["Al", "1a", 0.4906, 0.7883, 0.2228], ["Al", "1a", 0.5245, 0.8859, 0.6958], ["Si", "1a", 0.0259, 0.0805, 0.5061], ["Si", "1a", 0.4719, 0.3141, 0.1176], ["Si", "1a", 0.966, 0.505, 0.9318], ["O", "1a", 0.0525, 0.5889, 0.6972], ["O", "1a", 0.1278, 0.8957, 0.338], ["O", "1a", 0.2364, 0.3334, 0.98], ["O", "1a", 0.2495, 0.0851, 0.6456], ["O", "1a", 0.3882, 0.4986, 0.2795], ["O", "1a", 0.4202, 0.8016, 0.954], ["O", "1a", 0.5587, 0.0734, 0.1989], ["O", "1a", 0.5956, 0.7224, 0.4879], ["O", "1a", 0.7389, 0.3598, 0.9456], ["O", "1a", 0.7718, 0.0322, 0.6831], ["O", "1a", 0.8635, 0.676, 0.1088], ["O", "1a", 0.9261, 0.3086, 0.4015]], "relaxed_in": "r²SCAN", "starting_structure": "a calculated one from the Alexandria database"}, "values": {"bulk_modulus_GPa": 134, "shear_modulus_GPa": 82.3, "young_modulus_GPa": 205, "poisson_ratio": 0.24, "elastically_stable": true, "elastic_constants_GPa": {"C11": 259, "C12": 72.5, "C13": 75.0, "C22": 255, "C23": 76.3, "C33": 268, "C44": 73.3, "C55": 83.2, "C66": 76.4, "C14": 5.5, "C15": -19.7, "C16": -24.4, "C24": 6.0, "C25": -0.2, "C26": -15.8, "C34": 11.4, "C35": -11.0, "C36": -2.0, "C45": -0.8, "C46": 1.0, "C56": -7.6}, "density_g_per_cm3": 3.37, "hydrostatic_bulk_modulus_GPa": 131, "bulk_modulus_bounds_GPa": [131, 137], "shear_modulus_bounds_GPa": [80.9, 83.8], "universal_anisotropy_index": 0.22, "bulk_over_shear_modulus": 1.63, "young_moduli_along_x_y_z_GPa": [217, 220, 231], "linear_compressibilities_along_x_y_z_per_TPa": [2.71, 2.57, 2.33], "longitudinal_sound_speed_km_per_s": 8.51, "transverse_sound_speed_km_per_s": 4.94, "mean_sound_speed_km_per_s": 5.49, "debye_temperature_K": 741, "minimum_lattice_thermal_conductivity_W_per_m_K": 2.1}, "ground_state": {"method": "r²SCAN", "program": "dft", "energy_above_hull_meV_per_atom": 15, "magnetic_order": "none"}, "notes_on_the_results": {"notes": ["The remaining notes are on the crystal's structure and ground state.", "Another structure of this formula, one from the Materials Project in space group P-1, lies 10 meV per atom below the crystal."]}, "run_times": {"this_property": ["r²SCAN relaxation in a fixed cell for the elastic constants, 13 runs (20 atoms, 96 k-points): from 14 s (1 step) to 36 s (5 steps) on 16 vCPUs, summing to 6.0 min."]}}